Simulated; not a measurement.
{"formula": "CuGeO3", "space_group": "Pbam", "property": "electric field gradients and quadrupole couplings", "method": {"name": "r²SCAN+U (U = 3 eV on Cu)", "program": "dft", "known_error": "In our tests on 74 crystals, none a known magnet or with a U, 83 quadrupole couplings lay typically 10% from the measured ones, but small ones can be far off, and in four salts with nearly degenerate d orbitals Fe's Mössbauer splittings were mostly 1.6 to 3 times too large."}, "notes": ["The gradients are for atoms at rest. Vzz is the tensor's principal value of largest size. A coupling is the size of eQVzz/h, for the isotope's tabulated quadrupole moment Q (Stone, IAEA, INDC(NDS)-0833, 2021). A site's number counts its element's sites in the structure's order.", "The gradients are those of the magnetic state, whose order, uneven filling of the orbitals or slight distortion can give a site a gradient or an asymmetry that the structure's symmetry forbids. Where it makes a site's atoms differ, the largest is given. An NQR line leaves out the hyperfine field of that order, which would split it.", "The remaining notes are on the crystal's structure and ground state.", "A crystal with this formula and space group has been made, but this one began from another, predicted structure, and needn't have the same arrangement of atoms.", "In our tests on ten oxides and oxychlorides of divalent Cu, the gap in r²SCAN with a U missed measured ones by 0.4 eV on average, and was from 1.0 too narrow to 0.4 too wide.", "r²SCAN+U can choose the wrong magnetic order, or give one to a crystal that really has none."], "caution": "Some of these results are doubtful; see the notes after them.", "structure": {"cell": {"a": 8.219, "b": 10.076, "c": 5.8}, "sites": [["Cu", "4e", 0, 0, 0.2487], ["Cu", "4f", 0, 0.5, 0.2493], ["Ge", "4g", 0.1525, 0.2637, 0], ["Ge", "4h", 0.2376, 0.7071, 0.5], ["O", "4g", 0.0152, 0.6279, 0], ["O", "4g", 0.1075, 0.0949, 0], ["O", "4h", 0.0553, 0.6184, 0.5], ["O", "4h", 0.0937, 0.1012, 0.5], ["O", "8i", 0.2388, 0.8097, 0.252]], "relaxed_in": "r²SCAN+U (U = 3 eV on Cu)", "starting_structure": "a calculated one from the Open Quantum Materials Database"}, "values": {"sites": {"Cu1": {"Vzz_1e21_V_per_m2": -13.9, "asymmetry": 0.06, "Vzz_axis": "at 89° to its shortest bond (to O)", "isotope": "63Cu", "quadrupole_coupling_size_MHz": 74.2, "highest_NQR_line_MHz": 37.1}, "Cu2": {"Vzz_1e21_V_per_m2": -10.2, "asymmetry": 0.19, "Vzz_axis": "at 85° to its shortest bond (to O)", "isotope": "63Cu", "quadrupole_coupling_size_MHz": 54.2, "highest_NQR_line_MHz": 27.3}, "Ge1": {"Vzz_1e21_V_per_m2": -5.18, "asymmetry": 0.47, "isotope": "73Ge", "quadrupole_coupling_size_MHz": 24.5, "highest_NQR_line_MHz": 4.02}, "Ge2": {"Vzz_1e21_V_per_m2": -3.69, "asymmetry": 0.14, "isotope": "73Ge", "quadrupole_coupling_size_MHz": 17.5, "highest_NQR_line_MHz": 2.91}, "O1": {"Vzz_1e21_V_per_m2": 7.79, "asymmetry": 0.68, "isotope": "17O", "quadrupole_coupling_size_MHz": 4.82, "highest_NQR_line_MHz": 1.35}, "O2": {"Vzz_1e21_V_per_m2": 9.42, "asymmetry": 0.81, "isotope": "17O", "quadrupole_coupling_size_MHz": 5.83, "highest_NQR_line_MHz": 1.59}, "O3": {"Vzz_1e21_V_per_m2": 8.26, "asymmetry": 0.98, "isotope": "17O", "quadrupole_coupling_size_MHz": 5.11, "highest_NQR_line_MHz": 1.36}, "O4": {"Vzz_1e21_V_per_m2": -9.83, "asymmetry": 0.9, "isotope": "17O", "quadrupole_coupling_size_MHz": 6.08, "highest_NQR_line_MHz": 1.64}, "O5": {"Vzz_1e21_V_per_m2": 11.2, "asymmetry": 0.92, "isotope": "17O", "quadrupole_coupling_size_MHz": 6.92, "highest_NQR_line_MHz": 1.86}}}, "ground_state": {"method": "r²SCAN+U", "program": "dft", "energy_above_hull_meV_per_atom": 14, "magnetic_order": "antiferromagnetic"}, "notes_on_the_results": {"notes": ["By Löwdin's projections, Cu1's d orbitals hold 9.24 electrons, and dxy + dx²−y² − (dxz + dyz)/2 − dz² is −0.68, with z along the axis of Vzz; Cu2's d orbitals hold 9.26 electrons, and dxy + dx²−y² − (dxz + dyz)/2 − dz² is −0.65, with z along the axis of Vzz. These counts move charge from anions to cations, so they compare only between sites with like neighbours, and to about 0.03 electron. A positive imbalance makes Vzz more positive, but uneven p orbitals, which aren't counted, often outweigh it.", "Where the asymmetry is near 1, Vzz's sign and axis say little.", "The remaining notes are on the crystal's structure and ground state.", "In rougher runs, whose k-points may differ, another magnetic order lies only 2.7 meV per Cu above the one that is given, and has a gap in r²SCAN+U that is about 0.4 eV narrower.", "The electrons with a U may settle in several states, and this is the lowest that a search found in this cell."]}, "run_times": {"this_property": ["r²SCAN+U single point with electric field gradients (80 atoms, 48 k-points, spin-polarised): 3.5 min on 16 vCPUs (Intel Xeon).", "r²SCAN+U single point (80 atoms, 48 k-points, spin-polarised): 4.7 min on 16 vCPUs (Intel Xeon).", "Together these used 2.2 vCPU-hours."]}}